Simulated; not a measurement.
{"formula": "WMo3Te2Se6", "space_group": "P3m1", "property": "piezoelectric response", "method": {"name": "r²SCAN+rVV10, from the Berry phases and stresses of strained cells, the Born charges and the vibrations at Γ, at 0 K, with the response to a field in r²SCAN", "program": "dft", "known_error": "In our tests of r²SCAN on three crystals like wurtzite, d₃₃ was 2 to 20% from the measured one, and a soft crystal's coefficients, or those whose electrons' and atoms' parts largely cancel, can be much further off."}, "notes": ["The coefficients are the independent ones of one domain, in Voigt's notation, with x along a and y in the plane of a and b. e is for a held strain, and d for a free crystal. Both change sign in the inverted crystal.", "The values leave out spin–orbit coupling.", "The remaining notes are on the crystal's structure and ground state.", "Without spin–orbit coupling, a narrow gap in r²SCAN+rVV10 of a compound of Sb, Te, Hg or Tl can be too wide as well as too narrow."], "caution": "Some of these results are doubtful; see the notes after them.", "values": {"largest_longitudinal_e_C_per_m2": 0.09, "largest_longitudinal_d_pC_per_N": 0.7, "largest_shear_d_pC_per_N": 1.3, "size_of_hydrostatic_d_pC_per_N": 0.2, "largest_longitudinal_g_mV_m_per_N": 4.2, "largest_thickness_coupling_k2_percent": 0.0, "largest_shear_thickness_coupling_k2_percent": 0.1, "largest_clamped_film_e31f_C_per_m2": 0.11, "largest_harvesting_figure_GPa": 0.07, "e_C_per_m2": {"e15": 0.0, "e22": 0.09, "e31": 0.0, "e33": -0.01}, "d_pC_per_N": {"d15": -0.1, "d22": 0.7, "d31": 0.0, "d33": -0.2}, "elastic_constants_GPa": {"C11": 176, "C12": 41.0, "C13": 11.4, "C33": 47.0, "C44": 16.1, "C14": 0.0}}, "structure": {"cell": {"a": 3.358, "c": 26.798}, "sites": [["W", "1a", 0, 0, 0], ["Mo", "1a", 0, 0, 0.4854], ["Mo", "1b", "1/3", "2/3", 0.243], ["Mo", "1b", "1/3", "2/3", 0.7423], ["Te", "1a", 0, 0, 0.6726], ["Te", "1a", 0, 0, 0.8119], ["Se", "1a", 0, 0, 0.1818], ["Se", "1a", 0, 0, 0.3042], ["Se", "1b", "1/3", "2/3", 0.0614], ["Se", "1b", "1/3", "2/3", 0.4243], ["Se", "1b", "1/3", "2/3", 0.5467], ["Se", "1b", "1/3", "2/3", 0.9386]], "relaxed_in": "r²SCAN+rVV10", "starting_structure": "a calculated one from the Alexandria database"}, "ground_state": {"method": "r²SCAN+rVV10", "program": "dft", "energy_above_hull_meV_per_atom": 25, "magnetic_order": "none"}, "notes_on_the_results": {"notes": ["The longitudinal e is largest in size along (x, y, z) = (0.00, −1.00, 0.02), at −0.09 C/m². Of that, −0.02 comes from the electrons with the atoms held, and −0.07 from the atoms' shifts, to which the vibration at 242 cm⁻¹ (72% Mo and 27% Te, by kinetic energy) gives −0.10.", "A plate's most nearly longitudinal thickness vibration has a coupling k² of under 0.1%, however the plate is cut. A shear thickness vibration's k² is up to 0.1%, with the normal along a. Its motion is along (x, y, z) = (0.00, 1.00, 0.00), with an e of 0.09 C/m² in size and a stiffness at zero field of 67.3 GPa. The static permittivity along that normal is 17.7.", "In a film that its substrate holds in the plane, the transverse coefficient e₃₁,f, which is the charge on its faces for a stretch in the plane, is up to 0.11 C/m² in size, with the film's normal along (x, y, z) = (0.00, 1.00, 0.00). With that normal, e₃₁,f is −0.11 C/m² for a stretch along (x, y, z) = (1.00, 0.00, 0.00), against −0.01 for one across that. Of the −0.11, −0.02 comes from the electrons with the atoms held, and −0.09 from the atoms' shifts, to which the vibration at 242 cm⁻¹ (72% Mo and 27% Te, by kinetic energy) gives −0.12. The harvesting figure e₃₁,f²/ε is up to 0.07 GPa, with the normal along (x, y, z) = (0.00, −1.00, 0.00), where the film's relative permittivity is 17.7.", "In size, the largest longitudinal d is 0.7 pC/N, along (x, y, z) = (0.00, −1.00, 0.05). The largest voltage coefficient g of a plate with electrodes on its faces, which is d over the free crystal's permittivity, both along its normal, is 4.2 mV m/N, along (x, y, z) = (0.00, −1.00, 0.09). The largest shear coefficient of any cut is 1.3 pC/N in size, with the field along a, and the shear in a plane that contains the field. The hydrostatic coefficient, which is the polarisation that an equal pressure on all sides gives, is 0.2 pC/N in size. For a field along the polar axis, in whichever sense gives the larger result, the least of the three principal strain coefficients is 0.0 pC/N. That is no further from zero than its error of 0.8 pC/N, so its sign isn't settled.", "No total e here reaches 0.1 C/m², and two programs' values can differ by 0.02 C/m², so e and the figures that follow from it are rough.", "The lowest vibration at Γ, at 16 cm⁻¹, is too near zero to tell whether the crystal would distort."]}, "run_times": {"this_property": ["r²SCAN+rVV10 finite-difference Γ-point phonons with their ground state (12 atoms, 225 k-points): 7.0 min on 16 vCPUs (Intel Xeon).", "r²SCAN DFPT permittivity and Born charges with their ground state (12 atoms, 225 k-points, further k-points of its own for the field's response): 66 s on 16 vCPUs (AMD EPYC).", "r²SCAN+rVV10 single point with Berry-phase polarisation, 5 runs (12 atoms, 392 k-points): 21 to 53 s each on 16 vCPUs (Intel Xeon), summing to 3.1 min.", "Together these used 3.0 vCPU-hours."]}}